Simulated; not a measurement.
{"formula": "PtInGe", "space_group": "C2/m", "property": "electric field gradients and quadrupole couplings", "method": {"name": "r²SCAN", "program": "dft", "known_error": "These runs use's own PAW data, which differ from the ground state's."}, "notes": ["The gradients are for atoms at rest. Vzz is the tensor's principal value of largest size. A coupling is the size of eQVzz/h, for the isotope's tabulated quadrupole moment Q (Stone, IAEA, INDC(NDS)-0833, 2021).", "Spin–orbit coupling is left out, which can move the gradients at and beside Pt and In. In our tests it moved some heavy elements' by next to nothing, and Bi's in Bi₂Se₃ by over half.", "We haven't compared a gradient at Pt with measurement, so the known error doesn't cover it."], "caution": "Some of these results are doubtful; see the notes after them.", "values": {"sites": {"Pt": {"Vzz_1e21_V_per_m2": 9.8, "asymmetry": 0.46, "Vzz_axis": "along b"}, "In": {"Vzz_1e21_V_per_m2": 13.2, "asymmetry": 0.97, "isotope": "115In", "quadrupole_coupling_size_MHz": 245, "highest_NQR_line_MHz": 37.6}, "Ge": {"Vzz_1e21_V_per_m2": -5.22, "asymmetry": 0.12, "isotope": "73Ge", "quadrupole_coupling_size_MHz": 24.7, "highest_NQR_line_MHz": 4.12}}}, "structure": {"cell": {"a": 9.277, "b": 3.831, "c": 7.617, "beta": 122.73}, "sites": [["Pt", "4i", 0.1686, 0, 0.2223], ["In", "4i", 0.4081, 0, 0.1154], ["Ge", "4i", 0.1542, 0, 0.549]], "relaxed_in": "r²SCAN", "starting_structure": "a calculated one from the Alexandria database"}, "ground_state": {"method": "r²SCAN", "program": "dft", "energy_above_hull_meV_per_atom": 41, "magnetic_order": "none"}, "notes_on_the_results": {"notes": ["By Löwdin's projections in the DFT code, Pt's d orbitals hold 8.98 electrons, and dxy + dx²−y² − (dxz + dyz)/2 − dz² is 0.00, with z along the axis of Vzz. These counts move charge from anions to cations, so they compare only between sites with like neighbours, and to about 0.03 electron. A positive imbalance makes Vzz more positive, but uneven p orbitals, which aren't counted, often outweigh it.", "The gradient at Pt is what is left of large parts that cancel.", "At In and Ge, a coarser mesh of k-points may change the gradient by up to a quarter, or by 0.04 × 10²¹ V/m² where it is small.", "Where the asymmetry is near 1, Vzz's sign and axis say little.", "The remaining notes are on the crystal's structure and ground state.", "Another structure of this formula, one from Alexandria in space group P4/nmm, lies 16 meV per atom below the crystal."]}, "run_times": {"this_property": ["r²SCAN single point with electric field gradients (6 atoms, 3,630 k-points): 32 s on 16 vCPUs (Intel Xeon).", "r²SCAN single point with electric field gradients on a coarser k-mesh as a check (6 atoms, 1,728 k-points): 55 s on 4 vCPUs (Intel Xeon).", "r²SCAN single point (6 atoms, 800 k-points): 52 s on 4 vCPUs (Intel Xeon).", "Together these used 16 vCPU-minutes."]}}